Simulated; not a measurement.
{"formula": "Sr3Zr2O7", "space_group": "I4/mmm", "property": "electric field gradients and quadrupole couplings", "method": {"name": "r²SCAN", "program": "dft", "known_error": "In our tests on 74 crystals, 83 quadrupole couplings of various elements lay typically 10% from the measured ones, and within 25% four times in five, though small ones can be far off."}, "notes": ["The gradients are for atoms at rest. Vzz is the tensor's principal value of largest size. A coupling is the size of eQVzz/h, for the isotope's tabulated quadrupole moment Q (Stone, IAEA, INDC(NDS)-0833, 2021). A site's number counts its element's sites in the structure's order.", "The remaining notes are on the crystal's structure and ground state.", "The gap in r²SCAN is typically 20 to 30% too narrow, by our tests."], "structure": {"cell": {"a": 4.138, "c": 20.958}, "sites": [["Sr", "2a", 0, 0, 0], ["Sr", "4e", 0, 0, 0.1863], ["Zr", "4e", 0, 0, 0.3999], ["O", "2b", 0, 0, 0.5], ["O", "4e", 0, 0, 0.3007], ["O", "8g", 0, 0.5, 0.0982]], "relaxed_in": "r²SCAN", "starting_structure": "a calculated one from the Materials Project"}, "values": {"sites": {"Sr1": {"Vzz_1e21_V_per_m2": 1.14, "asymmetry": 0.0, "isotope": "87Sr", "quadrupole_coupling_size_MHz": 8.4, "highest_NQR_line_MHz": 1.4}, "Sr2": {"Vzz_1e21_V_per_m2": -8.19, "asymmetry": 0.0, "isotope": "87Sr", "quadrupole_coupling_size_MHz": 60.4, "highest_NQR_line_MHz": 10.1}, "Zr": {"Vzz_1e21_V_per_m2": -0.2, "asymmetry": 0.0, "isotope": "91Zr", "quadrupole_coupling_size_MHz": 0.871, "highest_NQR_line_MHz": 0.261}, "O1": {"Vzz_1e21_V_per_m2": -2.09, "asymmetry": 0.0, "Vzz_axis": "along c (towards a neighbouring Zr)", "isotope": "17O", "quadrupole_coupling_size_MHz": 1.29, "highest_NQR_line_MHz": 0.388}, "O2": {"Vzz_1e21_V_per_m2": -3.56, "asymmetry": 0.0, "Vzz_axis": "along c (towards a neighbouring Zr)", "isotope": "17O", "quadrupole_coupling_size_MHz": 2.21, "highest_NQR_line_MHz": 0.662}, "O3": {"Vzz_1e21_V_per_m2": -2.18, "asymmetry": 0.44, "Vzz_axis": "at right angles to c (towards a neighbouring Zr)", "isotope": "17O", "quadrupole_coupling_size_MHz": 1.35, "highest_NQR_line_MHz": 0.391}}}, "ground_state": {"method": "r²SCAN", "program": "dft", "energy_above_hull_meV_per_atom": 37, "magnetic_order": "none"}, "notes_on_the_results": {"notes": ["By Löwdin's projections, O1's p orbital along the axis of Vzz holds 1.67 electrons, and the two across it 1.68 each on average; O2's p orbital along the axis of Vzz holds 1.69 electrons, and the two across it 1.66 each on average; O3's p orbital along the axis of Vzz holds 1.66 electrons, and the two across it 1.67 each on average. These counts move charge from anions to cations, so they compare only between sites with like neighbours, and to about 0.03 electron. In our tests an imbalance of under 0.2 electron followed the gradient poorly.", "The remaining notes are on the crystal's structure and ground state.", "Another structure of this formula, one built by analogy in space group Ccce, lies 21 meV per atom below the crystal."]}, "run_times": {"this_property": ["r²SCAN single point with electric field gradients (12 atoms, 243 k-points): 13 s on 4 vCPUs (Intel Xeon).", "r²SCAN single point (12 atoms, 243 k-points): 14 s on 4 vCPUs (Intel Xeon).", "Together these used 1.8 vCPU-minutes."]}}